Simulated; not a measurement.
{"formula": "KGdNiO3", "space_group": "Cmcm", "property": "electric field gradients and quadrupole couplings", "method": {"name": "r²SCAN+U (U = 2.4 eV on Ni)", "program": "our DFT code", "known_error": "In our tests on 74 crystals, none a known magnet or with a U, 83 quadrupole couplings lay typically 10% from the measured ones, but small ones can be far off, and in four salts with nearly degenerate d orbitals Fe's Mössbauer splittings were mostly 1.6 to 3 times too large."}, "notes": ["The gradients are for atoms at rest. Vzz is the tensor's principal value of largest size. A coupling is the size of eQVzz/h, for the isotope's tabulated quadrupole moment Q (Stone, IAEA, INDC(NDS)-0833, 2021). A site's number counts its element's sites in the structure's order.", "Spin–orbit coupling is left out, which can move the gradients at and beside Gd. In our tests it moved some heavy elements' by next to nothing, and Bi's in Bi₂Se₃ by over half.", "The gradient at Ni is less sure than the known error says. In our repeats of gradients over 0.3 × 10²¹ V/m² that passed our other checks, our DFT code's and VASP's sizes differed by over a quarter at 17 of 48 sites of Ni and 12 of 44 of Ir, against 4% of all others.", "The gradient at Gd is less sure than the known error says: in our tests on three metals, Gd's was 0.4 to 1.6 times the measured one.", "The gradients are those of the magnetic state, whose order, uneven filling of the orbitals or slight distortion can give a site a gradient or an asymmetry that the structure's symmetry forbids. Where it makes a site's atoms differ, the largest is given. An NQR line leaves out the hyperfine field of that order, which would split it.", "The remaining notes are on the crystal's structure and ground state.", "In our tests on oxides, the gap in r²SCAN with a U missed measured ones by 0.5 eV on average, and was about as often too wide as too narrow.", "r²SCAN+U can choose the wrong magnetic order, or give one to a crystal that really has none."], "caution": "The crystal's structure or ground state is in some doubt; see the notes after the results.", "structure": {"cell": {"a": 3.515, "b": 12.112, "c": 9.333}, "sites": [["K", "4c", 0, 0.281, 0.25], ["Gd", "4a", 0, 0, 0], ["Ni", "4c", 0, 0.5551, 0.25], ["O", "4c", 0, 0.9649, 0.25], ["O", "8f", 0, 0.3865, 0.5603]], "relaxed_in": "r²SCAN+U (U = 2.4 eV on Ni)", "starting_structure": "a calculated one from the Open Quantum Materials Database"}, "values": {"sites": {"K": {"Vzz_1e21_V_per_m2": 1.51, "asymmetry": 0.11, "Vzz_axis": "along a", "isotope": "39K", "quadrupole_coupling_size_MHz": 2.2, "highest_NQR_line_MHz": 1.1}, "Gd": {"Vzz_1e21_V_per_m2": 21.1, "asymmetry": 0.61, "isotope": "155Gd", "quadrupole_coupling_size_MHz": 648, "highest_NQR_line_MHz": 343}, "Ni": {"Vzz_1e21_V_per_m2": -14.3, "asymmetry": 0.33, "isotope": "61Ni", "quadrupole_coupling_size_MHz": 56.2, "highest_NQR_line_MHz": 28.6}, "O1": {"Vzz_1e21_V_per_m2": 6.32, "asymmetry": 0.72, "isotope": "17O", "quadrupole_coupling_size_MHz": 3.91, "highest_NQR_line_MHz": 1.08}, "O2": {"Vzz_1e21_V_per_m2": 5.48, "asymmetry": 0.22, "isotope": "17O", "quadrupole_coupling_size_MHz": 3.39, "highest_NQR_line_MHz": 1.01}}}, "ground_state": {"method": "r²SCAN+U", "program": "our DFT code", "energy_above_hull_meV_per_atom": 192, "magnetic_order": "antiferromagnetic"}, "notes_on_the_results": {"notes": ["The remaining notes are on the crystal's structure and ground state.", "In rougher runs, whose k-points may differ, another magnetic order lies only 0.3 meV per Gd or Ni atom above the one that is given, and has a gap in r²SCAN+U that is about 0.6 eV narrower.", "The electrons with a U may settle in several states, and this is the lowest that a search found in this cell."]}, "run_times": {"this_property": ["Our DFT code, r²SCAN+U single point with electric field gradients (24 atoms, 96 k-points, spin-polarised): 62 s on 16 vCPUs (Intel Xeon)."]}}